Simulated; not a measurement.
{"formula": "ScIrCuIn", "space_group": "F-43m", "property": "Bader charges", "method": {"name": "r²SCAN, with Bader's analysis of the density", "program": "our DFT code", "known_error": "In our tests on over 100 crystals, our DFT code's and VASP's mean charges of an element differed by 0.01 e in the median, and by about 0.3 e at most, in perchlorates, where our DFT code's match a calculation with all the electrons."}, "notes": ["A Bader charge is not an oxidation state: in a salt it's usually smaller, and in an alloy it also counts how the atoms share the space.", "Our own script averages the atoms' charges, and gives any maximum of the density on a bond between two like atoms of a non-metal or metalloid to those atoms.", "Electrons between the atoms, as in an electride, count as an atom's unless the density has a maximum there.", "The values leave out spin–orbit coupling."], "structure": {"cell": {"a": 6.423}, "sites": [["Sc", "4a", 0, 0, 0], ["Ir", "4c", 0.25, 0.25, 0.25], ["Cu", "4d", 0.75, 0.75, 0.75], ["In", "4b", 0.5, 0.5, 0.5]], "relaxed_in": "r²SCAN", "starting_structure": "a calculated one from the Open Quantum Materials Database"}, "values": {"mean_charges_e": {"Sc": 1.6, "Ir": -1.7, "Cu": -0.3, "In": 0.4}, "mean_basin_volumes_Å3": {"Sc": 10.2, "Ir": 24.4, "Cu": 14.9, "In": 16.7}}, "ground_state": {"method": "r²SCAN", "program": "our DFT code", "energy_above_hull_meV_per_atom": 88, "magnetic_order": "none"}, "run_times": {"this_property": ["Our DFT code, r²SCAN single point with Bader charges (4 atoms, 15×15×15 k-mesh): 17 s on 4 vCPUs (AMD EPYC)."]}}